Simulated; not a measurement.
{"formula": "CuCoIrS4", "space_group": "Imma", "property": "orbital make-up of the electronic states", "method": {"name": "r²SCAN, with Löwdin's projections of the states", "program": "our DFT code", "known_error": "In our tests on 61 crystals, our DFT code and VASP agreed within 0.05 eV on a centre and 1 point on a share nine times in ten, but another choice of orbitals often changes a share by 10 to 60% of itself, and typically moves a centre by 0.1 eV, or by 0.3 for an early metal's d and 0.7 for a metal's p."}, "notes": ["Our DFT code projects the states on free atoms' orbitals, made orthogonal by Löwdin's method, and our own script averages over energy, so counts and shares are approximate.", "A shell's centre is the mean energy of the middle 80% of its filled states, over all its element's atoms, and its marks are the means around their 10% and 90% points. Its count includes its share of the bonds, so a formally empty shell has one too.", "Energies are from the Fermi level, and states are counted down to −12 eV, or −17 for S 3p. A shell may have gaps between its marks, so its centre is a mean and needn't be a level. Weight in a distant band can pull a mark far out, and the centre too.", "Densities of states are of both spins, and are converged to about 5%, except beside narrow peaks and in dips. Those at the Fermi level are averaged over about 0.1 eV, so beside a steep edge they take in its tail.", "The rest of the states lies in shells that aren't named, such as most elements' outer s, or in no orbital, as between the atoms. Most metals' empty p shells aren't projected on, so their neighbours' counts and shares take in part of that weight.", "These states are calculated without spin–orbit coupling, which would split Ir 5d."], "values": {"filled_shells": {"Cu 3d": {"electrons_per_atom": 9.6, "centre_eV": -2.52, "lower_mark_eV": -4.3, "upper_mark_eV": -1.3}, "Co 3d": {"electrons_per_atom": 7.6, "centre_eV": -1.85, "lower_mark_eV": -4.4, "upper_mark_eV": -0.7}, "Ir 5d": {"electrons_per_atom": 7.5, "centre_eV": -3.08, "lower_mark_eV": -6.1, "upper_mark_eV": -0.7}, "S 3p": {"electrons_per_atom": 4.5, "centre_eV": -4.18, "lower_mark_eV": -6.5, "upper_mark_eV": -1.0}}, "states_at_the_fermi_level_per_eV_per_atom": 0.64, "mean_states_per_eV_per_atom_in_ranges_from_the_fermi_level": {"−1.5 to 0 eV": 1.0, "−0.3 to 0 eV": 0.57, "0 to 0.3 eV": 0.47, "0 to 1.5 eV": 0.22}, "shares_at_the_fermi_level_percent": {"S 3p": 54, "Ir 5d": 19, "Cu 3d": 13, "Co 3d": 11, "the rest": 3}, "states_at_the_fermi_level_per_eV_per_atom_of_its_element": {"Cu 3d": 0.59, "Co 3d": 0.48, "Ir 5d": 0.85, "S 3p": 0.6}}, "structure": {"cell": {"a": 6.693, "b": 6.966, "c": 9.644}, "sites": [["Cu", "4e", 0, 0.25, 0.6294], ["Co", "4c", 0.25, 0.25, 0.25], ["Ir", "4a", 0, 0, 0], ["S", "8h", 0, 0.0264, 0.2438], ["S", "8i", 0.2343, 0.25, 0.0146]], "relaxed_in": "r²SCAN", "starting_structure": "a calculated one from the Alexandria database"}, "ground_state": {"method": "r²SCAN", "program": "our DFT code", "energy_above_hull_meV_per_atom": 6, "magnetic_order": "none"}, "notes_on_the_results": {"notes": ["Within 1.5 eV of the Fermi level the density of states, per eV and atom and averaged over about 0.1 eV, is highest (1.76) at −1.20 eV. It stays above half of that from −2.63 to −0.88 eV, which reaches beyond those 1.5 eV. Unaveraged, it is under 0.002, as in a gap or a very light band, from about +0.38 to +0.83 eV."]}, "run_times": {"this_property": ["Our DFT code, r²SCAN single point with density of states (14 atoms, 7×7×7 k-mesh, 12×12×12 k-mesh for the density of states): 35 s on 16 vCPUs (AMD EPYC)."]}}